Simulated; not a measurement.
{"formula": "RuAsTe", "space_group": "P2_1/c", "property": "point defect", "of": {"defect": "As vacancy"}, "method": {"name": "r²SCAN supercell at one k-point, searched from several starting structures in PBEsol, corrected for its size, and set against HSE06's band edges", "program": "VASP 6.6.1, with our DFT code for the band edges and the permittivity, and pydefect 0.10.1 for the correction"}, "notes": ["Charges from +3 to −3 were calculated, in a supercell of 48 atoms whose images lie 9.5 Å apart. There, at one mean-value k-point, away from Γ, VASP relaxed 19 defect structures with PBEsol, and then, with r²SCAN, the best at each charge that the defect held. A relaxation stops, often at its first step in the second functional, once it is predicted to gain under 4 meV more in the first or 8 meV in the second, and that gain is counted. One that runs out of steps may have up to 50 meV left. The size correction (after Kumagai and Oba) uses a static permittivity of 23 to 28 by axis."], "caution": "Some of these results are doubtful; see the notes after them.", "structure": {"cell": {"a": 6.396, "b": 6.327, "c": 6.439, "beta": 113.39}, "sites": [["Ru", "4e", 0.215, 0.009, 0.2056], ["As", "4e", 0.1462, 0.1436, 0.8309], ["Te", "4e", 0.344, 0.6247, 0.134]], "relaxed_in": "r²SCAN", "starting_structure": "a calculated one from the Materials Project"}, "values": {"host_band_gap_eV": 1.64, "stable_charges": [1, 0, -1], "further_charges_may_be_stable": true, "transition_levels": [{"charges": "+1/0", "above_valence_band_eV": 0.39, "below_conduction_band_eV": 1.25}, {"charges": "0/-1", "above_valence_band_eV": 0.74, "below_conduction_band_eV": 0.89}], "formation_energy_with_fermi_level_at_valence_band_top_eV": {"+2": 2.7, "+1": 2.46, "0": 2.85, "-1": 3.6}, "formation_energy_with_fermi_level_in_mid_gap_eV": 2.78, "growth_for_these_energies": {"favours_the_defect": "most", "chemical_potentials_from_elements_at_0_K_eV": {"As": -0.83}, "in_equilibrium_with": ["elemental Ru", "solid RuTe₂ from the Materials Project"]}, "opposite_growth": {"chemical_potentials_from_elements_at_0_K_eV": {"As": 0.0}, "in_equilibrium_with": ["elemental As"], "adds_to_formation_energy_eV": 0.83}, "unpaired_electrons": {"+1": 0, "0": 1, "-1": 0}, "capture_of_a_carrier": {"charge_before": 0, "captures": "electron", "zero_phonon_line_eV": 0.89, "relaxation_energy_eV": 0.17, "mean_phonon_energy_meV": 24, "huang_rhys_factor": 7.3, "classical_barrier_to_nonradiative_capture_eV": 0.74, "emission_peak_if_radiative_eV": 0.72, "emission_width_at_300_K_eV": 0.23}}, "ground_state": {"method": "r²SCAN", "program": "our DFT code", "energy_above_hull_meV_per_atom": 0, "magnetic_order": "none"}, "notes_on_the_results": {"notes": ["Aligned by the mean electrostatic potential, HSE06's valence-band top lies 0.35 eV below r²SCAN's, and its conduction-band bottom 0.22 eV above r²SCAN's, whose gap is 1.08 eV with the supercell's settings. These values leave out spin–orbit coupling, which narrows the ground state's gap by 0.04 eV. Unless it is said below, a deep level stays put while those edges move, so its depth changes by that edge's shift.", "At a charge of +1, its 3 nearest Ru (at first 2.43 Å away) move about 0.05 Å outwards, and its nearest Te (at first 2.71 Å away) moves about 0.35 Å inwards. At a charge of 0, with one unpaired electron and 77% of the atoms' spin on two Ru, its 3 nearest Ru (at first 2.43 Å away) move about 0.1 Å outwards, and its nearest Te (at first 2.71 Å away) moves about 0.35 Å inwards. At a charge of −1, its 3 nearest Ru (at first 2.43 Å away) move about 0.15 Å outwards, and its nearest Te (at first 2.71 Å away) moves about 0.35 Å inwards.", "At a charge of 0 the defect can capture an electron from the conduction-band bottom, which frees 0.89 eV. The atoms then move, by 1.7 amu^½ Å in mass-weighted distance, and give 0.17 eV to phonons, so the emission peaks at 0.72 eV. Of that relaxation, 0.03 eV is the correction for the cell's size, mostly for the ions' polarisation beyond it. The motion and its forces are only those within the cell. By the forces that set off that motion, the phonons' mean energy is 24 meV, and so the Huang–Rhys factor is 7.3. That makes the band 0.15 eV wide at half its height in the cold, and 0.23 eV at 300 K. The two states' parabolas cross 0.74 eV up, which is the classical barrier to capture without light. Any error in HSE06's gap passes into these energies. Stiff modes rule the phonons' mean energy, so the Huang–Rhys factor is a lower bound. In our tests in GaN, this method's emission peaks were 0.15 to 0.9 eV too low.", "These further numbers aren't settled. A state at a charge of −2 isn't counted, since a carrier is too loosely held for this method to be trusted on its energy. If it is counted, then by r²SCAN's own states, at +3, +2, +1, 0, −1, −2 and −3, (−1/−2) lies 0.14 eV below the conduction-band bottom. A carrier in a wide orbital is counted from its band edge there, and moves with it from r²SCAN to HSE06. The energy of so spread an electron depends on the cell. At its one k-point, the perfect crystal's lowest empty level lies 0.13 eV above the conduction-band bottom.", "These numbers aren't settled, and are only for information. With the Fermi level at the valence-band top, the formation energy came out at 3.04 eV at a charge of +3.", "At a charge of +2, where it isn't stable, the last carriers may be the band's own, which only so small a cell holds near the defect.", "The remaining notes are on the crystal's structure and ground state.", "Without spin–orbit coupling, a narrow gap in r²SCAN of a compound of Sb, Te, Hg or Tl can be too wide as well as too narrow."], "on_the_method": {"known_error": "This sort of defect wasn't checked systematically, but donors' levels deeper than 0.1 eV were 0.4 eV from measured ones on average, and anion vacancies' 0.6 eV; formation energies were 0.5 eV off for Schottky and Frenkel pairs, nearly all in halides, and a like calculation of neutral oxygen vacancies was 0.8 eV off."}}, "run_times": {"this_property": ["Our DFT code, r²SCAN single point (12 atoms, 40 k-points): 11 s on 4 vCPUs (Intel Xeon 6975P-C).", "Our DFT code, HSE06 single point with band energies (12 atoms, 72 k-points, bands at 6 k-points): 6.1 min on 16 vCPUs (Intel Xeon).", "Our DFT code, r²SCAN single point with band energies (12 atoms, 80 k-points, bands at 4 k-points): 11 s on 4 vCPUs (Intel Xeon).", "Our DFT code, r²SCAN DFPT Γ-point phonons, permittivity and Born charges with their ground state (12 atoms, 96 k-points, further k-points of its own for the field's response): 6 s on one H100 GPU.", "pydefect, finite-size charge corrections, 25 runs: 1 to 4 s each on 4 vCPUs, summing to 57 s.", "Its runs, timed or not, include those on the perfect crystal, and any on an element, but not those behind its hull of competing phases."]}}